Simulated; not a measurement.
{"formula": "Ca2Cd2Sb3", "space_group": "C2/m", "property": "Mössbauer parameters", "of": {"nucleus": "121Sb"}, "method": {"name": "r²SCAN+rVV10", "program": "dft", "known_error": "In our tests its isomer shifts missed 16 measured ones by 0.5 mm/s on average, and its quadrupole couplings missed 83 measured ones of various elements, three of them Sb's, by 10% in the median."}, "notes": ["The parameters are for atoms at rest. Velocities are for the γ ray of 37.13 keV. The coupling is eQVzz, for the ground level's tabulated quadrupole moment Q of −543 mb (Stone, IAEA, INDC(NDS)-0833, 2021). A site's number counts its element's sites in the structure's order.", "The isomer shift is against InSb, from the density at the nucleus by a straight line that is fitted to the measured shifts of 16 sites. In our tests that line put InSb itself at +0.47 mm/s, and not at zero. How well it ranks similar crystals hasn't been tested.", "Spin–orbit coupling is left out, which can move the gradients at and beside Sb. In our tests it moved some heavy elements' by next to nothing, and Bi's in Bi₂Se₃ by over half.", "The remaining notes are on the crystal's structure and ground state.", "Without spin–orbit coupling, a narrow gap in r²SCAN+rVV10 of a compound of Sb, Te, Hg or Tl can be too wide as well as too narrow."], "values": {"sites": {"Sb1": {"isomer_shift_mm_per_s": 0.9, "quadrupole_coupling_mm_per_s": -1.54, "Vzz_1e21_V_per_m2": 3.51, "asymmetry": 0.53, "Vzz_axis": "at 45° to its shortest bond (to Cd)"}, "Sb2": {"isomer_shift_mm_per_s": 0.66, "quadrupole_coupling_mm_per_s": 5.68, "Vzz_1e21_V_per_m2": -13.0, "asymmetry": 0.1, "Vzz_axis": "at 69° to its shortest bond (to Cd)"}, "Sb3": {"isomer_shift_mm_per_s": 0.33, "quadrupole_coupling_mm_per_s": -15.88, "Vzz_1e21_V_per_m2": 36.2, "asymmetry": 0.62, "Vzz_axis": "towards a neighbouring Sb"}}, "mean_isomer_shift_mm_per_s": 0.63}, "structure": {"cell": {"a": 16.829, "b": 4.637, "c": 12.615, "beta": 125.92}, "sites": [["Ca", "4i", 0.1024, 0, 0.4493], ["Ca", "4i", 0.2351, 0, 0.8266], ["Cd", "4i", 0.0866, 0, 0.16], ["Cd", "4i", 0.4508, 0, 0.1866], ["Sb", "4i", 0.1329, 0, 0.9765], ["Sb", "4i", 0.3365, 0, 0.6735], ["Sb", "4i", 0.4066, 0, 0.376]], "relaxed_in": "r²SCAN+rVV10", "starting_structure": "a calculated one from the Alexandria database"}, "ground_state": {"method": "r²SCAN+rVV10", "program": "dft", "energy_above_hull_meV_per_atom": 9, "magnetic_order": "none"}, "notes_on_the_results": {"notes": ["By Löwdin's projections, Sb1's valence shell holds 1.71 s and 4.48 p electrons, of which the p orbital along the axis of Vzz holds 1.47 electrons, and the two across it 1.51 each on average; Sb2's valence shell holds 1.70 s and 4.36 p electrons, of which the p orbital along the axis of Vzz holds 1.51 electrons, and the two across it 1.43 each on average; Sb3's valence shell holds 1.65 s and 3.98 p electrons, of which the p orbital along the axis of Vzz holds 1.01 electrons, and the two across it 1.49 each on average. These counts move charge from anions to cations, so they compare only between sites with like neighbours, and to about 0.03 electron. In our tests such counts followed large changes of a gradient, but not always those of about 10%. In a few test crystals an s electron was worth about −19 mm/s of shift, and a p electron +1."]}, "run_times": {"this_property": ["r²SCAN+rVV10 single point with electric field gradients (14 atoms, 108 k-points): 22 s on 16 vCPUs (Intel Xeon).", "r²SCAN+rVV10 single point (14 atoms, 108 k-points): 20 s on 16 vCPUs (Intel Xeon).", "Together these used 11 vCPU-minutes."]}}